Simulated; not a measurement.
{"formula": "BaGe(PO4)2", "space_group": "C2/m", "property": "point defect", "of": {"defect": "Cl on O's site", "site": ["O", "4i", 0.3174, 0, 0.8794]}, "method": {"name": "HSE06 supercell at one k-point, with the atoms held where r²SCAN left them after a search in PBEsol, and corrected for its size", "program": "VASP 6.6.1, with our DFT code for the band gap and the permittivities, and pydefect 0.10.1 for the correction", "known_error": "Twenty donors' levels were 0.13 eV from measured ones on average, but the eight deeper than 0.1 eV were 0.3 off and the worst 1.2."}, "notes": ["Only the nearest neighbours are listed, so longer bonds may be left out.", "The remaining notes are on the crystal's structure and ground state.", "The gap in r²SCAN is typically 20 to 30% too narrow, by our tests."], "caution": "Some of these results are doubtful; see the notes after them.", "structure": {"cell": {"a": 7.978, "b": 5.091, "c": 7.735, "beta": 95.07}, "sites": [["Ba", "2a", 0, 0, 0], ["Ge", "2c", 0, 0, 0.5], ["P", "4i", 0.3694, 0, 0.696], ["O", "4i", 0.2291, 0, 0.5493], ["O", "4i", 0.3174, 0, 0.8794], ["O", "8j", 0.0189, 0.253, 0.3244]], "relaxed_in": "r²SCAN", "starting_structure": "a measured one from the Crystallography Open Database"}, "values": {"host_band_gap_eV": 6.54, "stable_charges": [1, -1], "transition_levels": [{"charges": "+1/-1", "above_valence_band_eV": 4.33, "below_conduction_band_eV": 2.21}]}, "ground_state": {"method": "r²SCAN", "program": "our DFT code", "energy_above_hull_meV_per_atom": 0, "magnetic_order": "none"}, "notes_on_the_results": {"notes": ["Charges from +1 to −1 were calculated, in a supercell of 96 atoms whose images lie 10.6 Å apart. There, at one mean-value k-point, away from Γ, VASP relaxed 13 defect structures with PBEsol, and then, with r²SCAN, the best at each charge that the defect held. A relaxation stops, often at its first step in the second functional, once it is predicted to gain under 4 meV more in the first or 8 meV in the second, and that gain is counted. One that runs out of steps may have up to 50 meV left. The size correction (after Kumagai and Oba) uses a static permittivity of 7.1 to 10.5 by axis. Of three sites it is on the one that is lowest at a charge of +1, by 0.91 and 1.40 eV in PBEsol. Its other charges were started only there, and on another site its levels may differ.", "VASP then ran HSE06 on three of the defect's structures and on the perfect cell, with the atoms held. Those are the states that were stable in r²SCAN or might become so, and the hybrid hasn't tested any other charge. The valence-band top is the perfect cell's highest level, moved by r²SCAN's step from its k-point to the true top, and the gap of 6.5 eV is HSE06's by our DFT code.", "As the Fermi level rises through the gap, the defect's charge goes from +1 to −1. (+1/−1) lies 4.33 eV above the valence-band top and 2.21 eV below the conduction-band bottom. It takes more than one electron at once (negative U), and there the charge 0 lies 0.34 eV higher.", "Counting from the valence-band top, the study from r²SCAN's energies, in the same gap, has (+1/−1) at 4.28 eV.", "At a charge of +1, it has 1 P at 2.07 Å and 1 Ba at 3.01 Å, where O had 1 P at 1.51 Å and 1 Ba at 2.77 Å, and lies 0.4 Å off the site. At a charge of −1, it has 7 O at 2.80 to 3.25 Å, 3 Ba at 2.84 to 3.07 Å and 2 P at 3.03 to 3.13 Å, where O had 1 P at 1.51 Å and 3 Ba at 2.77 to 3.04 Å, and lies 1.6 Å off the site.", "HSE06 often makes so wide a gap too narrow, by a few tenths of an eV or, in the widest, by over 2 eV, so levels may lie further from one edge or both than is given, and one just inside the true gap may be missed."]}, "run_times": {"this_property": ["Our DFT code, r²SCAN single point (12 atoms, 64 k-points): 8 s on 4 vCPUs (AMD EPYC).", "Our DFT code, HSE06 single point with band energies (12 atoms, 36 k-points, bands at 2 k-points): 40 s on 16 vCPUs (AMD EPYC).", "Our DFT code, r²SCAN single point with band energies (12 atoms, 147 k-points, bands at 4 k-points): 11 s on 4 vCPUs (AMD EPYC).", "Our DFT code, r²SCAN DFPT Γ-point phonons, permittivity and Born charges with their ground state (12 atoms, 64 k-points, further k-points of its own for the field's response): 19 s on 16 vCPUs (AMD EPYC).", "pydefect, finite-size charge corrections, 14 runs: 2 to 4 s each on 4 vCPUs, summing to 36 s.", "Its runs, timed or not, include those on the perfect crystal, and the semilocal search for the defect's structures."]}}